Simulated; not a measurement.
{"step": "Si2Cl6* → SiCl2SiCl3* + Cl*", "covered_by": "I*, 7 in the cell, or 5.1 a nm²", "face": "C54-TiSi₂(111)", "about": "Part of a network of reactions for the thermal atomic layer deposition of TiSi2 on itself. The slab was cut from the crystal at rev-vdW-DF2's lattice (a = 4.805, b = 8.267, c = 8.541 Å), and is 6.9 Å thick, with its lowest 42% of atoms held and Si outermost. In rev-vdW-DF2 it had the lowest surface energy of 26 endings of 9 low-index faces that aren't polar, each in its smallest cell, at chemical potentials midway between those of the film's equilibria with its two neighbouring solids. In rev-vdW-DF2's tests of this slab with Cl, CO and an adatom, a finer k-mesh than the energies' moved an energy of adsorption by up to 0.01 eV (1.1%), a wider cell (where the site was the same) by 0.006 eV (0.5%), and more held layers by 0.04 eV (3.5%), where the percentages are of those energies' mean size. The film is taken to be this form of the crystal, though it may grow in another, or be amorphous.", "method": "Plane-wave PAW DFT in our DFT code. rev-vdW-DF2 made the structures and vibrations, from starts that learned potentials proposed, and r²SCAN+rVV10, optB88-vdW and RPBE are single points on those structures. optB88-vdW is close kin to rev-vdW-DF2, so their agreement shows little. RPBE has no dispersion, so it binds large fragments too weakly, to the slab and to each other. A star marks what is adsorbed. Energies are electronic, with no zero-point energy unless they say so. PET-MAD ran with D3 dispersion. The slab is Ti24Si48, with its lowest 30 atoms held, in a cell of 1.36 nm² by 27.5 Å, with a dipole correction. Its k-mesh is 2×2 shifted for structures and 3×3 for energies, which are extrapolated from a Gaussian smearing of 0.2 eV. Each energy had a search for lower electronic states. rev-vdW-DF2's also tested for a magnet, and the other methods have spin only where it found one. In a bond or a structure the slab's atoms are marked (s) and the layer's (l), and z is from the slab's highest atom under the layer alone. Atoms count as bonded within 1.22 times the sum of their covalent radii plus 0.1 Å, and hollows of different stacking aren't told apart. Wavenumbers are with the slab held still, so by the reduced mass the stretch of a bond to one of its atoms is too low, by up to about half where that atom is much the lighter. The layer is held still too, so the stretch of a heavy atom's bond to one of its light atoms can be several times too low. The layer's copies are spectators, and whatever the equation names is added to them. Every structure has that same count, which stay whole on the slab but are arranged anew, and its energy is taken against the layer alone, as its own search arranged it, which needn't be the lowest way. What is added can squeeze the spectators into the rest of a small cell, which can cost more than on a wide face at this coverage. Only a metal atom that is added, bare or in a complex, may bond to spectators, and not if one of its ligands is their like. Any other bond to one counts as another species, and so as another step. Whether such a layer would form, or last at a process's temperature, isn't tested here. Each reactant and product is at its lowest found, in a cell of its own with the whole layer. But Si2Cl6* was sought by landing the free molecule, so a lower form may lie behind a barrier. A path may pass through such a form, and the values still count from the given one.", "the_layer_alone_in_rev-vdW-DF2": {"copies_by_their_bonds": {"I to 1 Si and 1 Ti": 6, "I to 1 Si": 1}}, "search": "The learned potential PET-MAD began 36 scans and 80 guesses with the bonds half made, tried tops in 144 further arrangements of the spectators, and refined the lowest. DFT tried 1 of its lowest paths, and a lower one may exist. Moves between sites, of the spectators too, are taken to be faster than the step.", "known_errors": ["Against 15 barriers of small molecules on Ru, Rh, Ir and NiAl, derived from measurements (three are those of functionals that match molecular beams, one of them RPBE), the mean absolute error was 0.41 eV (46% of the mean size) in rev-vdW-DF2, 0.50 (55%) in r²SCAN+rVV10, 0.35 (39%) in optB88-vdW and 0.16 (18%) in RPBE. On average rev-vdW-DF2 put the 7 from the gas 0.56 eV (77%) too low, the 5 splittings on the surface 0.29 eV (31%) too low and the 3 recombinations 0.28 eV (22%) too high. In rev-vdW-DF2, 29 differences between them of over 0.2 eV (0.87 on average) were 58% off, and 86% had the right sign. So rev-vdW-DF2 missed our pass mark (0.2 eV and 25%, with differences under 50% off and 85% right in sign). RPBE met it. Trends between faces are barely tested. No measured case had a halogen, a precursor or a large ligand, or was on Mo or a silicide.", "That check is of clean faces. Among spectators only two values were checked, water's binding among O on Ru and CO's barrier to burning among O on Rh (with 0.44 of a layer, against the measured 0.5), and the mean absolute error was 0.18 eV (20% of the mean size) in rev-vdW-DF2, 0.33 (37%) in r²SCAN+rVV10, 0.18 (21%) in optB88-vdW and 0.27 (30%) in RPBE. These are too few for a pass.", "A lower arrangement may exist. A fragment that is no step's reactant has seldom had such a start.", "Of 161 random states and tops on covered faces, a search twice as long from another seed found one lower by over 0.1 eV for 29 (18%), by 1.12 eV at most, and only a higher one for 25. It found one for 1 of the 2 that had none.", "In 14 random cases with no spin in the narrower cells, VASP's r²SCAN+rVV10 gave the saddles' heights over their two ends within 0.008 eV of this program's on average (1.0% of their mean size), and 0.04 eV at worst."], "outcome": "On the lowest proposed path DFT couldn't converge this step's saddle, so the barrier is only an estimate, which may be too high or too low. The top is no stationary point: DFT relaxed it with its reacting coordinates held where PET-MAD's path was highest, and with springs on any other bond within the adsorbate that was about to part. Its distances from the slab were held too, as a first relaxation slid away from that point or was otherwise unsound. ", "top_above_the_reactants_eV": {"clean": {"rev-vdW-DF2": 0.41, "r²SCAN+rVV10": 0.56, "optB88-vdW": 0.47, "RPBE": 0.89}}, "top_above_the_free_molecule_eV": {"clean": {"rev-vdW-DF2": -0.08, "r²SCAN+rVV10": 0.06, "optB88-vdW": -0.18, "RPBE": 1.27}}, "in_rev-vdW-DF2": {"apart": {"Si2Cl6*": "it lies clear of the slab"}, "at_the_top": {"bonds_to_the_slab_Å": {"Cl1–Si(s)": [2.35], "Cl8–Ti(s)": [2.82]}, "own_bonds_Å": {"Si2–Cl3": 2.07, "Si2–Cl4": 2.07, "Si2–Si5": 2.39, "Si5–Cl6": 2.05, "Si5–Cl7": 2.05, "Si5–Cl8": 2.11}, "bader_charge_e": -0.56, "bader_charges_e": {"Cl1": -0.68, "Si2": 1.76, "Cl3": -0.72, "Cl4": -0.71, "Si5": 1.98, "Cl6": -0.71, "Cl7": -0.71, "Cl8": -0.77}, "work_function_eV": {"the_layer_alone": 4.95, "with_it": 5.2}, "wavenumbers_cm-1": "138i 20 29 43 56 60 72 90 92 118 129 149 155 165 174 186 203 242 329 440 454 520 532 557", "to_the_nearest_spectators_Å": ["Cl1–I(l) 3.38", "Cl4–I(l) 3.49", "Cl4–I(l) 3.62"]}}, "notes": ["The two faces' tops are bound in unlike ways, so their difference includes a change of path.", "In RPBE the reactant lies above the free molecule at this structure, so barriers and rates from that state mean little there."], "run_times": ["a search for a fragment's layers with the learned potential PET-MAD (90 atoms): 1,979 s on 16 vCPUs (AMD EPYC).", "anneals by molecular dynamics, and relaxations with a learned potential, and not DFT (79 atoms): 85 s on one shared H100.", "relaxations with a learned potential, and not DFT (79 atoms): 1 s on one shared H100.", "rev-vdW-DF2 relaxation of a slab in our DFT code, 5 runs (79 atoms): 54 to 131 s each on 16 vCPUs (AMD EPYC).", "rev-vdW-DF2 single point on a slab in our DFT code, with a search for lower electronic states, 4 runs (79 to 87 atoms): 38 to 266 s each on 16 vCPUs (AMD EPYC).", "a search for a fragment's poses with the learned potential PET-MAD (80 atoms): 564 s on 16 vCPUs (AMD EPYC).", "a search for a step's saddles with the learned potential PET-MAD, 2 runs (80 to 87 atoms): 1,390 to 6,092 s each on 16 vCPUs (AMD EPYC, Intel Xeon).", "a search for a fragment's poses among spectators with the learned potential PET-MAD (87 atoms): 494 s on 16 vCPUs (AMD EPYC).", "rev-vdW-DF2 search for a saddle and its ends in our DFT code, with the learned potential PET-MAD choosing the steps (87 atoms): 1,109 s on 16 vCPUs (AMD EPYC).", "r²SCAN+rVV10 single point on a slab in our DFT code, with a search for lower electronic states, 2 runs (79 to 87 atoms): 157 to 318 s each on 16 vCPUs (AMD EPYC, Intel Xeon).", "optB88-vdW single point on a slab in our DFT code, with a search for lower electronic states, 2 runs (79 to 87 atoms): 46 to 47 s each on 16 vCPUs (AMD EPYC).", "RPBE single point on a slab in our DFT code, with a search for lower electronic states, 2 runs (79 to 87 atoms): 36 to 82 s each on 16 vCPUs (AMD EPYC, Intel Xeon).", "rev-vdW-DF2 relaxation of a held top in our DFT code, with the learned potential PET-MAD choosing the steps (87 atoms): 66 s on 16 vCPUs (AMD EPYC).", "rev-vdW-DF2 force constants of an adsorbate by finite differences in our DFT code, 2 runs (87 atoms): 347 to 510 s each on 16 vCPUs (AMD EPYC, Intel Xeon)."]}